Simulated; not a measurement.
{"formula": "SmTiO3", "space_group": "Pnma", "property": "magnetic ordering temperature, exchange couplings and magnons", "method": {"name": "r²SCAN+U (U = 1.4 eV on Ti) fit to collinear orders' energies, with a classical Monte Carlo", "program": "Our DFT code and UppASD 6.0.2", "known_error": "On oxides and fluorides with a U it was mostly too low, and came within a quarter of the measured ordering temperature for 7 of 9 in our first test but only 1 of 11 in a second, where it gave 0.1 to 2 times the measured one, and it was far too high for a ferromagnetic iodide."}, "notes": ["The couplings are from the energies of collinear orders, with the relaxed crystal held. 20 runs were made, in cells of up to 40 atoms. The k-meshes have 18 to 36 points.", "The Curie–Weiss temperature is much rougher than an ordering temperature, and can have the wrong sign where couplings compete.", "A coupling's neighbours are the number of such pairs that an atom of its first site has, on average.", "With the same couplings, quantum spins S would have mean-field and Curie–Weiss temperatures (S + 1)/S times as large as these classical ones.", "With a U the couplings and magnons may still be too strong. Classical spins order too low, which can hide that in the temperature.", "The remaining notes are on the crystal's structure and ground state.", "Sm is calculated as trivalent, with its 4f electrons held in the core, so their moment and levels are left out. Its PAW file is pslibrary's, regenerated with an added f projector that was set by agreement with VASP.", "Sm's empty 4f level may really lie below the conduction band, and narrow the gap.", "r²SCAN+U can choose the wrong magnetic order, or give one to a crystal that really has none.", "A U can give moments to a compound with one d electron that really has none, as it does the metal SrVO₃, and VO₂, whose ions really pair."], "caution": "Some of these results are doubtful; see the notes after them.", "values": {"curie_temperature_without_4f_moments_K": 45, "mean_field_temperature_without_4f_moments_K": 63, "curie_weiss_temperature_without_4f_moments_K": 63, "model_keeps_the_order": true, "magnon_bandwidth_meV": 62, "spin_wave_stiffness_meV_Å2": 86, "exchange_stiffness_pJ_per_m": 0.57, "mean_spins_with_what_they_induce_μB": {"Ti": 1.0}, "chief_couplings": [{"pair": "Ti–Ti", "distance_Å": 3.85, "neighbours": 2, "J_meV": 2.03}, {"pair": "Ti–Ti", "distance_Å": 3.96, "neighbours": 4, "J_meV": 2.85}, {"pair": "Ti–Ti", "distance_Å": 5.52, "neighbours": 4, "J_meV": 0.18}]}, "structure": {"cell": {"a": 5.774, "b": 7.699, "c": 5.422}, "sites": [["Sm", "4c", 0.0712, 0.25, 0.4787], ["Ti", "4a", 0, 0, 0], ["O", "4c", 0.4668, 0.25, 0.6108], ["O", "8d", 0.1937, 0.5524, 0.6955]], "relaxed_in": "r²SCAN+U (U = 1.4 eV on Ti)", "starting_structure": "a calculated one from the Materials Project"}, "measured": ["The measured magnetic order of its Ti atoms is antiferromagnetic, in a G-type pattern, from magnetisation measurements, on a single crystal, at low temperature (Gössling et al., arXiv:cond-mat/0608531, 2006).", "The measured Néel temperature of its Ti atoms is 53 K, from magnetisation measurements, on a single crystal (Gössling et al., arXiv:cond-mat/0608531, 2006).", "A real order can be non-collinear, or repeat over a longer distance than any of the few arrangements that are calculated."], "ground_state": {"method": "r²SCAN+U", "program": "our DFT code", "energy_above_hull_meV_per_atom": 0, "magnetic_order_without_4f_moments": "ferromagnetic"}, "notes_on_the_results": {"notes": ["They are fitted to E = −Σ J e·e over pairs of unit vectors, so a positive J favours parallel spins. There are 7 couplings, out to 6.6 Å, which take in those of longer bonds. Of the couplings, 4 are too small to tell from none, and taken as none. The fit misses the energies by 0.23 meV per spin, where those energies span 15 meV per spin. So large a misfit could hide weak couplings that matter, so the results are rough. The 4f spins of Sm are left out, since those electrons are held in the core. So these results are for the other spins alone. In the real crystal the 4f spins couple to those, which can change the order, its temperature and its magnons, most where the other spins' own couplings are weak.", "All of one atom's couplings add up to: Ti +16.2 meV.", "In the model this order is stable against every small turn, so no spiral, canting or other order lies lower.", "The magnons are from linear spin-wave theory without anisotropy. Their stiffness is the geometric mean of three principal values that run from 71 to 100 meV Å².", "The remaining notes are on the crystal's structure and ground state.", "The lowest calculated mixture of competing phases rests on the fitted energy of Ti, with which that metal's compounds are usually off by 0.1 eV for each of its atoms, and seldom by over 0.3. Alloys and other metal-rich compounds of Ti are left out in r²SCAN+U, and one of them might lower the mixture."]}, "run_times": {"this_property": ["Our DFT code, r²SCAN+U single point, 6 runs (spin-polarised): from 23 s (20 atoms, 36 k-points) to 86 s (40 atoms, 18 k-points) on 4 vCPUs (AMD EPYC), summing to 3.9 min.", "Our DFT code, r²SCAN+U single point, 14 runs (40 atoms, spin-polarised): from 14 s to 63 s (both of those: 24 k-points) on 16 vCPUs (AMD EPYC), summing to 6.7 min.", "UppASD, classical Heisenberg Monte Carlo temperature scan with the model's ground state and spin waves (4 spins and 20 couplings per cell, supercells of some thousands of spins): 20 s on 16 vCPUs (AMD EPYC).", "Together these used 2.1 vCPU-hours."]}}